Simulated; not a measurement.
{"formula": "FeZrI6", "space_group": "P-31m", "property": "band gap", "method": {"name": "HSE06, without phonons or spin–orbit coupling, but for the values that name the coupling", "program": "dft", "known_error": "In our tests on 44 magnetic insulators of 3d metals, HSE06 missed the measured gap, mostly an edge of absorption, by 0.7 eV on average, and was usually too wide."}, "notes": ["Whether the gap is direct is judged in the zone of the magnetic cell, which is twice as large as the crystal's primitive cell and folds its bands.", "Excitations within a partly filled d shell can absorb light far below this gap.", "That is with the moments along c, and is only an estimate, since a magnet's band edges may be other states in the two methods.", "The remaining notes are on the crystal's structure and ground state.", "r²SCAN+U+rVV10 can choose the wrong magnetic order, or give one to a crystal that really has none."], "values": {"band_gap_eV": 2.56, "gap_type": "indirect", "least_direct_gap_eV": 2.66, "band_gap_with_spin_orbit_eV": 2.37, "sizes_of_the_largest_moments_within_atomic_spheres_μB": {"Fe": 3.65}}, "structure": {"cell": {"a": 7.198, "c": 6.662}, "sites": [["Fe", "1a", 0, 0, 0], ["Zr", "1b", 0, 0, 0.5], ["I", "6k", 0.3215, 0, 0.2473]], "relaxed_in": "r²SCAN+U+rVV10 (U = 2.5 eV on Fe)", "starting_structure": "a calculated one from the Alexandria database"}, "ground_state": {"method": "r²SCAN+U+rVV10", "program": "dft", "energy_above_hull_meV_per_atom": 3, "band_gap_eV": 1.92, "band_gap_with_spin_orbit_eV": 1.73, "magnetic_order": "antiferromagnetic"}, "notes_on_the_results": {"notes": ["The gap with spin–orbit coupling is HSE06's, less the 0.19 eV that the coupling takes from the gap in r²SCAN+U+rVV10 on this structure.", "The remaining notes are on the crystal's structure and ground state.", "The crystal's relaxation began in space group C2/m with 8 atoms in the primitive cell, and ended within 0.03 Å of the higher symmetry of space group P-31m."]}, "run_times": {"this_property": ["HSE06 single point with band energies (16 atoms, 18 k-points, bands at 5 k-points, spin-polarised): 49 s on 32 vCPUs (AMD EPYC)."]}}